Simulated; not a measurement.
{"formula": "CaTlH", "space_group": "P4/nmm", "property": "optical response and colour of a metal", "method": {"name": "r²SCAN", "program": "dft", "known_error": "In our tests on 21 metals, its reflectance near 633 nm missed the measured one by 4 percentage points in the median, but by 19 to 28 in copper, TiN and AuAl₂, and in an earlier test by 38 in VN."}, "notes": ["The spectrum is that of independent particles, without local fields or spin–orbit coupling. The free electrons' damping isn't calculated, but taken as 0.1 eV. The transitions between bands are smeared by 0.1 eV, and their lifetimes, which would smooth peaks and dips, are left out.", "A reflectance is a flat surface's at normal incidence, and the colour is that of its mirror reflection in daylight. They and ε are means over polarisations. The film is free-standing and has that mean ε, and the sunlight is AM1.5G. The sphere is far smaller than the wavelength, and a value for a range is a mean over photon energy.", "The lowest plasmon is taken as the first energy at which ε₁ rises through zero with an ε₂ under 2, or under 5 if that zero is sharp. The strongest peak of energy loss can lie far higher. Over 8 eV ε₁ often grazes zero, so the plasmon can be many eV wide, and another zero could have counted. Its energy hasn't been tested against measurement."], "structure": {"origin_choice": 2, "cell": {"a": 3.853, "c": 8.253}, "sites": [["Ca", "2c", 0.25, 0.25, 0.1474], ["Tl", "2c", 0.25, 0.25, 0.6073], ["H", "2a", 0.75, 0.25, 0]], "relaxed_in": "r²SCAN", "starting_structure": "a calculated one from the Open Quantum Materials Database"}, "values": {"unscreened_plasma_energy_of_free_electrons_eV": 4.59, "least_unscreened_plasma_energy_over_polarisations_eV": 2.95, "polarisation_of_plasmon_and_onset": "across c", "lowest_plasmon_eV": 8.72, "interband_onset_eV": null, "reflectance_percent": {"450 nm": 61, "550 nm": 60, "633 nm": 55, "650 nm": 55}, "permittivity_at_633_nm": {"ε1": 5.4, "ε2": 27}, "interband_ε2": {"0.5 eV": 24, "0.75 eV": 14, "1 eV": 5.8, "1.25 eV": 5.7, "1.5 eV": 4.4, "2 eV": 27, "3 eV": 14, "5 eV": 2.7}, "colour_CIELAB": {"L*": 81, "a*": -1, "b*": -2, "C*": 2}, "sunlight_absorbed_by_an_opaque_piece_percent": 44, "daylight_through_a_10_nm_film_percent": 20, "width_of_hyperbolic_range_eV": 0.03, "absorption_of_a_small_sphere_in_water_um2_per_um3": {"400 to 700 nm": 13, "700 to 1350 nm": 7.7}, "mean_interband_ε2_from_800_to_2500_nm": 10}, "ground_state": {"method": "r²SCAN", "program": "dft", "energy_above_hull_meV_per_atom": 0, "magnetic_order": "none"}, "notes_on_the_results": {"notes": ["The free electrons' plasma energy is 4.59 eV (5.2 across c and 3.0 along c). The plasmon is given for light polarised across c, where the crystal conducts best. That polarisation's ε₁ first rises through zero at 1.41 eV, but with an ε₂ of 6.6 that is too damped to count as a plasmon. The lowest zero that is sharp, or has little loss, is the plasmon at 8.72 eV.", "Up to 8 eV, the mean ε₂ of the transitions between bands has local peaks of 28 at 0.6 eV, 27 at 2.0 eV and 4.0 at 5.6 eV. For light polarised across c, the ε₂ of the transitions between bands is already over 1 at 0.3 eV, the lowest energy that is looked at, so no onset is given. A clear window, in which it stays under 1 just above the plasmon, is looked for only where the plasmon lies under 5 eV.", "At 633 nm, by axis, ε is 2.8 + 31i across c and 11 + 19i along c. Depending on the polarisation, it reflects 59% across c and 48% along c, a contrast of 11 points.", "Between 0.5 and 5 eV, a small sphere of it in water absorbs with its most prominent peak at 4.25 eV, where its cross-section for each volume is 142 μm² per μm³ and ε is −2.5 + 2.6i. The sphere's plasmon needs ε₁ near −3.5 and a small ε₂.", "From 2.04 eV to 3.04 eV, ε₁ is negative for one polarisation and positive for another, and that is the widest of several such stretches. But to count as hyperbolic it has to be larger in size than ε₂ in both, and no such range is 0.05 eV wide. Within that stretch it comes nearest at 2.64 eV, where ε is −11 + 12i across c and 9.2 + 14i along c."]}, "run_times": {"this_property": ["r²SCAN single point with independent-particle optics (6 atoms, 486 k-points, 72 bands, k·p interpolation between the k-points): 28 s on 4 vCPUs (Intel Xeon)."]}}